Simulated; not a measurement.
{"formula": "MgGaRhO4", "space_group": "Imma", "property": "electric field gradients and quadrupole couplings", "method": {"name": "r²SCAN", "program": "dft", "known_error": "In our tests on 74 crystals, 83 quadrupole couplings of various elements lay typically 10% from the measured ones, and within 25% four times in five, though small ones can be far off."}, "notes": ["The gradients are for atoms at rest. Vzz is the tensor's principal value of largest size. A coupling is the size of eQVzz/h, for the isotope's tabulated quadrupole moment Q (Stone, IAEA, INDC(NDS)-0833, 2021). A site's number counts its element's sites in the structure's order."], "caution": "Some of these results are doubtful; see the notes after them.", "structure": {"cell": {"a": 5.859, "b": 5.975, "c": 8.351}, "sites": [["Mg", "4c", 0.25, 0.25, 0.25], ["Ga", "4e", 0, 0.25, 0.637], ["Rh", "4a", 0, 0, 0], ["O", "8h", 0, 0.0114, 0.2457], ["O", "8i", 0.2409, 0.25, 0.0006]], "relaxed_in": "r²SCAN", "starting_structure": "a calculated one from the Alexandria database"}, "values": {"sites": {"Mg": {"Vzz_1e21_V_per_m2": 0.87, "asymmetry": 0.43, "isotope": "25Mg", "quadrupole_coupling_size_MHz": 4.18, "highest_NQR_line_MHz": 1.21}, "Ga": {"Vzz_1e21_V_per_m2": -3.76, "asymmetry": 0.37, "Vzz_axis": "along b", "isotope": "69Ga", "quadrupole_coupling_size_MHz": 15.5, "highest_NQR_line_MHz": 7.94}, "Rh": {"Vzz_1e21_V_per_m2": -3.95, "asymmetry": 0.4}, "O1": {"Vzz_1e21_V_per_m2": 8.83, "asymmetry": 0.91, "isotope": "17O", "quadrupole_coupling_size_MHz": 5.47, "highest_NQR_line_MHz": 1.47}, "O2": {"Vzz_1e21_V_per_m2": -8.71, "asymmetry": 0.45, "isotope": "17O", "quadrupole_coupling_size_MHz": 5.39, "highest_NQR_line_MHz": 1.56}}}, "ground_state": {"method": "r²SCAN", "program": "dft", "energy_above_hull_meV_per_atom": 0, "magnetic_order": "none"}, "notes_on_the_results": {"notes": ["By Löwdin's projections, Ga's p orbital along the axis of Vzz holds 0.43 electrons, and the two across it 0.43 each on average. These counts move charge from anions to cations, so they compare only between sites with like neighbours, and to about 0.03 electron. In our tests an imbalance of under 0.2 electron followed the gradient poorly.", "Where the asymmetry is near 1, Vzz's sign and axis say little.", "The remaining notes are on the crystal's structure and ground state.", "In our tests on compounds of Rh, Ir, Pd, Pt or Au with oxygen or a halogen, so narrow a gap in r²SCAN was typically 45 to 65% narrower than HSE06's, which may itself be too wide."]}, "run_times": {"this_property": ["r²SCAN single point with electric field gradients (14 atoms, 300 k-points): 12 s on 4 vCPUs (AMD EPYC).", "r²SCAN single point (14 atoms, 300 k-points): 15 s on 4 vCPUs (AMD EPYC).", "Together these used 1.8 vCPU-minutes."]}}